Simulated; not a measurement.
{"material": "amorphous SiO₂/largely crystalline HfO₂ with an oxide layer of 75% Ra and 25% Ta", "family": "dipole layers between amorphous silica and largely crystalline hafnia", "design": {"dopant": "Ra", "codopant": "Ta", "share": 25}, "added_cations_1e14_per_cm2": {"Ra": 5.44, "Ta": 1.81}, "method": "Learned potentials made this structure. NEP89 quenched the two films, and PET-MAD relaxed them, and then, with every mass set to 25 u, melted the middle of the stack at 5000 K, held it at 3200 K for 4.5 ps, cooled it to 1400 K in 9 ps and then to 100 K, and relaxed it. r²SCAN at 500 eV (PAW, Γ point, dipole correction) then relaxed it for up to 12 steps, towards 0.12 eV/Å. Atoms tagged 0 stayed where the potentials put them, and those tagged 2 moved as one body. The undoped stacks' and crystalline oxides' values were calculated beforehand in the DFT code, with the same PAW files. A threshold shift is the vacuum step of a blank, which is the same stack with a layer of HfO₂, less this stack's.", "check_against_measurements": "This method missed its check: for six elements, differences between mean shifts were 0.32 V off, where 0.25 was allowed and predicting no change gives 0.44. That supports a large change's direction, and not its size. The other quantities are unchecked. No measured shift was compared for Ra.", "limits": "There is no silicon channel, gate metal or fixed charge, and the layer was put at the interface by hand. The potentials have no explicit long-range electrostatics. PET-MAD's energies favour large dipoles more than r²SCAN's do, so it probably exaggerates differences between layers. The slab's free faces can set its gap. The melt's height is fixed by an assumed volume for each oxide, which the added thickness mostly repeats.", "note": "This is one small glass. Its step scatters from glass to glass by 0.6 to 1.2 V, depending on the layer, so only the mean of many is a prediction. A state's shares are as the DFT code divides it among the atoms, and another division would give other shares.", "zero_of_the_shifts": "The blank only adds HfO₂ to HfO₂, which should shift nothing, yet its vacuum step lies 0.26 ± 0.05 V from that of the stack with no layer, for an unknown cause. So the zero of these shifts is unsure by about that much, and those from the blank were mostly more negative than the measured ones.", "threshold_shift_of_all_cells_V": {"mean": -0.951, "standard_error": 0.089, "cells": 128, "mean_from_the_stack_with_no_layer": -0.686}, "r2SCAN": {"vacuum_step_hafnia_less_silica_eV": -1.193, "slab_gap_eV": 3.558, "highest_filled_state_shares": {"O": 0.94, "Si": 0.0, "Hf": 0.05, "Ra": 0.01, "Ta": 0.0}, "lowest_empty_state_shares": {"O": 0.41, "Si": 0.01, "Hf": 0.22, "Ra": 0.03, "Ta": 0.34}, "threshold_shift_V": -0.731, "largest_force_left_eV_per_angstrom": 0.597, "dopants": {"Ra": {"effective_coordination_number": 5.56, "oxygen_bond_angstrom": 2.786, "share_of_its_oxygens_on_Si": 0.25, "share_of_its_oxygens_on_Hf": 0.82}, "Ta": {"effective_coordination_number": 4.92, "oxygen_bond_angstrom": 1.95, "share_of_its_oxygens_on_Si": 0.45, "share_of_its_oxygens_on_Hf": 0.36}}, "Si_O_Si_bridges": 42, "oxygens_on_one_Si": 12, "O_O_bonds": 0}, "structure_from_the_learned_potentials": {"cell_angstrom": [10.5, 10.5, 30.0], "elements": "O O O O O Si O Si O O O O Si O Si O Si O Si O O O O Si O Si Si Si O Si O O O Si O Si Si O Si Si O O Si O O Si O Si O O O O O O O Si Si O O O O Si O O O O O O Si O O Si O O O O Hf O Hf Hf Hf Hf O O O O O O O Hf O O O O O O Hf O Hf Hf O O O O O O Hf O O O O Hf O Hf O O O Hf O Hf O O O O Hf O O O O O Hf Hf Hf O O Hf Hf O O Hf O Hf Hf Hf O O O Ra Ra O O Ta O O Ta O O Ra Ra Ra O O Ra", "tags": "1110100010101001100111111110100100011111110100100011001110100000010000101121112222212122212111212212111121221121212122222211221222121111121121121111111111111111111", "positions_angstrom": [[5.271, 1.245, 10.379], [2.378, 7.305, 9.391], [5.484, 5.285, 11.97], [7.817, 4.798, 7.944], [6.028, 2.827, 12.591], [1.522, 1.25, 6.193], [5.402, 3.393, 7.687], [4.64, 0.647, 6.324], [5.918, 5.03, 17.143], [2.52, 8.545, 5.373], [4.085, 4.679, 9.755], [1.077, 5.396, 6.674], [4.953, 0.006, 9.37], [9.558, 6.74, 7.905], [8.636, 4.002, 6.788], [9.43, 1.238, 9.455], [1.758, 6.697, 10.736], [3.071, 0.876, 6.079], [10.462, 2.067, 8.546], [5.129, 7.095, 10.157], [0.738, 7.892, 11.117], [7.678, 6.989, 9.586], [5.303, 7.296, 16.075], [7.86, 7.677, 13.117], [7.727, 1.264, 11.495], [0.052, 8.994, 12.094], [4.901, 5.733, 16.14], [1.106, 8.886, 6.09], [9.249, 4.899, 10.04], [4.436, 5.568, 5.692], [0.708, 10.421, 5.63], [0.768, 3.106, 9.536], [4.964, 9.688, 5.69], [10.241, 6.297, 6.486], [1.336, 2.779, 5.587], [9.082, 9.087, 15.46], [4.477, 5.814, 10.867], [9.768, 10.484, 14.964], [6.095, 1.356, 11.785], [9.264, 1.316, 11.082], [3.093, 6.351, 11.651], [9.406, 8.019, 12.735], [2.011, 4.146, 6.22], [9.982, 10.424, 11.574], [1.316, 8.785, 7.717], [4.153, 4.334, 8.172], [9.894, 2.804, 11.608], [5.995, 3.208, 6.162], [0.04, 7.7, 5.708], [4.352, 5.691, 7.313], [7.798, 8.57, 14.552], [1.221, 9.321, 13.125], [7.597, 3.036, 6.057], [9.241, 5.176, 5.818], [3.38, 9.916, 9.548], [10.486, 4.017, 10.598], [6.513, 7.904, 10.282], [9.753, 3.099, 7.529], [6.948, 8.121, 11.862], [5.626, 4.54, 5.298], [3.855, 8.33, 7.612], [4.02, 8.399, 5.982], [4.667, 7.1, 5.246], [5.421, 1.825, 5.558], [1.115, 1.322, 7.738], [6.116, 9.354, 9.626], [2.792, 3.655, 7.573], [5.012, 0.698, 7.908], [2.661, 8.774, 8.634], [3.067, 4.83, 5.178], [5.609, 0.241, 12.78], [8.626, 5.834, 8.873], [1.624, 2.245, 18.108], [5.253, 0.716, 21.211], [2.147, 2.012, 24.821], [6.609, 1.776, 17.496], [3.91, 9.721, 20.551], [6.276, 5.69, 21.027], [7.396, 8.41, 24.394], [2.145, 5.823, 23.299], [0.396, 8.411, 24.397], [0.397, 3.159, 24.396], [7.397, 6.936, 23.006], [9.893, 0.91, 18.316], [0.396, 9.661, 22.812], [3.907, 1.016, 19.066], [0.397, 1.688, 23.006], [5.647, 7.264, 24.82], [0.397, 4.411, 22.814], [3.864, 2.3, 20.659], [9.144, 9.704, 24.767], [1.05, 4.821, 18.689], [1.67, 6.019, 21.18], [2.443, 8.468, 20.927], [9.145, 2.012, 24.82], [0.326, 10.005, 20.061], [3.897, 8.409, 24.397], [7.395, 1.687, 23.006], [1.331, 9.798, 15.024], [5.646, 5.823, 23.298], [4.005, 8.739, 18.684], [1.858, 3.083, 20.724], [7.673, 4.105, 18.738], [5.553, 8.528, 20.894], [2.146, 7.263, 24.822], [9.127, 5.508, 21.077], [5.645, 0.574, 23.296], [9.146, 7.262, 24.822], [3.815, 3.815, 19.102], [7.335, 7.669, 18.938], [3.894, 4.409, 22.815], [0.49, 8.085, 20.95], [7.396, 9.66, 22.81], [5.737, 3.331, 18.205], [3.894, 9.659, 22.813], [2.035, 1.086, 15.36], [2.144, 9.704, 24.77], [2.145, 0.574, 23.297], [0.396, 6.937, 23.007], [9.146, 0.575, 23.295], [5.646, 2.014, 24.821], [5.645, 4.455, 24.772], [4.973, 5.009, 14.672], [1.233, 4.159, 16.016], [7.396, 3.159, 24.397], [3.896, 1.687, 23.007], [9.03, 8.307, 21.254], [3.896, 6.936, 23.01], [7.394, 4.41, 22.813], [2.143, 4.454, 24.773], [0.005, 9.439, 18.118], [9.146, 5.824, 23.297], [7.256, 7.538, 20.844], [9.641, 2.796, 20.488], [5.916, 2.985, 20.288], [3.1, 1.102, 17.103], [0.667, 1.52, 19.905], [9.146, 4.453, 24.77], [2.404, 0.733, 21.119], [3.904, 8.538, 16.749], [5.646, 9.705, 24.769], [0.468, 4.533, 20.647], [7.599, 4.079, 20.688], [3.896, 3.159, 24.398], [0.99, 5.24, 11.067], [7.604, 6.124, 13.529], [3.915, 2.903, 16.783], [7.252, 0.106, 19.291], [3.945, 6.399, 19.905], [2.634, 8.265, 15.235], [1.771, 9.8, 17.245], [6.417, 4.496, 13.513], [3.38, 5.696, 16.808], [8.665, 9.27, 17.024], [2.324, 4.055, 17.518], [0.151, 7.658, 18.981], [4.5, 10.335, 16.354], [9.68, 2.475, 16.214], [1.526, 6.164, 14.243], [6.464, 0.894, 14.945], [7.528, 3.617, 14.703], [10.392, 8.113, 15.58], [8.488, 6.25, 17.366]]}, "structure_after_r2SCAN": {"cell_angstrom": [10.5, 10.5, 30.0], "elements": "O O O O O Si O Si O O O O Si O Si O Si O Si O O O O Si O Si Si Si O Si O O O Si O Si Si O Si Si O O Si O O Si O Si O O O O O O O Si Si O O O O Si O O O O O O Si O O Si O O O O Hf O Hf Hf Hf Hf O O O O O O O Hf O O O O O O Hf O Hf Hf O O O O O O Hf O O O O Hf O Hf O O O Hf O Hf O O O O Hf O O O O O Hf Hf Hf O O Hf Hf O O Hf O Hf Hf Hf O O O Ra Ra O O Ta O O Ta O O Ra Ra Ra O O Ra", "tags": "1110100010101001100111111110100100011111110100100011001110100000010000101121112222212122212111212212111121221121212122222211221222121111121121121111111111111111111", "positions_angstrom": [[5.264, 1.159, 10.446], [2.337, 7.33, 9.412], [5.262, 5.22, 12.101], [7.817, 4.798, 7.944], [5.956, 2.761, 12.593], [1.522, 1.25, 6.193], [5.402, 3.393, 7.687], [4.64, 0.647, 6.324], [5.628, 4.295, 17.286], [2.52, 8.545, 5.373], [4.025, 4.646, 9.757], [1.077, 5.396, 6.674], [4.948, -0.016, 9.38], [9.558, 6.74, 7.905], [8.636, 4.002, 6.788], [9.525, 1.16, 9.466], [1.699, 6.747, 10.768], [3.071, 0.876, 6.079], [10.462, 2.067, 8.546], [5.107, 6.969, 10.116], [0.662, 7.936, 11.109], [7.665, 6.972, 9.579], [5.03, 6.679, 16.462], [7.724, 7.527, 13.105], [7.738, 1.373, 11.371], [-0.087, 8.922, 12.166], [4.628, 5.117, 16.369], [1.106, 8.886, 6.09], [9.246, 4.891, 10.027], [4.436, 5.568, 5.692], [0.708, 10.421, 5.63], [0.758, 3.152, 9.494], [4.964, 9.688, 5.69], [10.241, 6.297, 6.486], [1.336, 2.779, 5.587], [8.859, 8.522, 15.61], [4.379, 5.775, 10.908], [9.621, 9.957, 15.41], [6.17, 1.295, 11.819], [9.29, 1.297, 11.084], [3.026, 6.398, 11.665], [9.238, 7.931, 12.678], [2.011, 4.146, 6.22], [9.91, 10.396, 11.665], [1.316, 8.785, 7.717], [4.153, 4.334, 8.172], [9.938, 2.786, 11.574], [5.995, 3.208, 6.162], [0.04, 7.7, 5.708], [4.352, 5.691, 7.313], [7.594, 8.272, 14.583], [1.037, 9.203, 13.259], [7.597, 3.036, 6.057], [9.241, 5.176, 5.818], [3.364, 9.923, 9.536], [10.49, 4.028, 10.594], [6.452, 7.833, 10.276], [9.753, 3.099, 7.529], [6.795, 7.994, 11.867], [5.626, 4.54, 5.298], [3.855, 8.33, 7.612], [4.02, 8.399, 5.982], [4.667, 7.1, 5.246], [5.421, 1.825, 5.558], [1.115, 1.322, 7.738], [6.062, 9.282, 9.605], [2.792, 3.655, 7.573], [5.012, 0.698, 7.908], [2.661, 8.774, 8.634], [3.067, 4.83, 5.178], [5.834, 0.155, 12.828], [8.626, 5.834, 8.873], [1.275, 1.57, 18.37], [4.957, 0.016, 21.496], [1.878, 1.304, 25.103], [6.345, 1.269, 17.461], [3.63, 8.996, 20.859], [6.022, 5.006, 21.312], [7.128, 7.702, 24.676], [1.876, 5.116, 23.58], [0.127, 7.703, 24.678], [0.128, 2.452, 24.678], [7.128, 6.229, 23.288], [9.53, 0.199, 18.664], [0.127, 8.954, 23.094], [3.646, 0.286, 19.334], [0.128, 0.981, 23.288], [5.378, 6.557, 25.102], [0.128, 3.704, 23.095], [3.632, 1.594, 20.906], [8.875, 8.996, 25.049], [0.829, 4.178, 18.995], [1.397, 5.307, 21.489], [2.177, 7.758, 21.28], [8.876, 1.304, 25.102], [0.118, 9.313, 20.341], [3.628, 7.702, 24.679], [7.126, 0.979, 23.288], [1.089, 9.212, 15.203], [5.377, 5.116, 23.58], [3.671, 8.031, 18.953], [1.583, 2.368, 20.987], [7.409, 3.515, 19.008], [5.25, 7.815, 21.179], [1.877, 6.555, 25.104], [8.87, 4.802, 21.384], [5.376, -0.134, 23.577], [8.877, 6.555, 25.103], [3.594, 3.085, 19.352], [7.07, 7.016, 19.228], [3.625, 3.702, 23.097], [0.217, 7.414, 21.226], [7.127, 8.953, 23.092], [5.524, 2.688, 18.458], [3.625, 8.952, 23.095], [2.098, 0.338, 15.55], [1.875, 8.997, 25.052], [1.876, -0.133, 23.578], [0.128, 6.23, 23.289], [8.877, -0.133, 23.577], [5.377, 1.306, 25.103], [5.376, 3.748, 25.054], [4.727, 4.61, 14.8], [0.867, 3.528, 16.288], [7.127, 2.451, 24.678], [3.627, 0.98, 23.289], [8.776, 7.581, 21.565], [3.627, 6.228, 23.292], [7.125, 3.703, 23.095], [1.874, 3.747, 25.055], [-0.318, 8.789, 18.404], [8.877, 5.116, 23.579], [6.979, 6.871, 21.128], [9.359, 2.13, 20.789], [5.709, 2.254, 20.528], [2.749, 0.397, 17.46], [0.344, 0.831, 20.19], [8.877, 3.745, 25.051], [2.151, 0.041, 21.404], [3.55, 7.89, 17.014], [5.378, 8.997, 25.051], [0.215, 3.848, 20.92], [7.345, 3.364, 20.965], [3.627, 2.451, 24.679], [0.954, 5.266, 11.092], [7.484, 5.942, 13.428], [3.508, 2.216, 17.026], [6.522, -0.834, 19.027], [3.649, 5.648, 20.188], [2.358, 7.626, 15.435], [1.446, 9.147, 17.478], [6.277, 4.379, 13.604], [3.093, 5.018, 16.991], [8.459, 8.468, 17.192], [1.994, 3.386, 17.738], [-0.131, 7.001, 19.242], [4.275, 9.648, 16.763], [9.041, 1.856, 16.695], [1.341, 5.52, 14.432], [5.163, 1.049, 14.981], [7.348, 3.555, 14.837], [10.102, 7.469, 15.452], [8.152, 5.66, 17.513]]}, "run_times": ["melt and quench of 2 cells with the learned potential PET-MAD, 64 runs (163 atoms): 2,093 to 5,482 s each on 4 vCPUs (AMD EPYC, Intel Xeon).", "r²SCAN relaxation, 128 runs (163 atoms): 359 to 2,235 s each on 16 vCPUs (AMD EPYC, Intel Xeon).", "HSE06 single point, 4 runs (163 atoms): 521 to 1,198 s each on 16 vCPUs (AMD EPYC, Intel Xeon)."]}